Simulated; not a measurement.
{"film": "amorphous Ga–Zn oxide (Ga:Zn = 1:5)", "defect": "one added H", "method": "Plane-wave PAW DFT in VASP 6.6.1, with the potentials In_d, Ga_d_GW, Zn, O and H, at 450 eV, in a periodic amorphous cell of about 72 metal atoms, made self-consistent at the one k-point (¼, ¼, ¼). Each run begins with a rough one in PBEsol, which in a charged cell gives a BRMIX warning, as it starts from neutral atoms. Every run is a single point at a structure that r²SCAN relaxed in our DFT code, in a cell that a learned potential had quenched. A defect's structure is a minimum from a search about one site. It needn't be the lowest there, nor its charge the stable one. The cell has one defect for about 100 O, and a uniform background cancels any charge. Its O are matched to the perfect film's by the least movement, which also names any vacant site, and a distance from the defect is from the nearest of that site and its H. r²SCAN and LAK are meta-GGAs, and HSE06 is a screened hybrid. A quadrupole coupling, as NMR sees it, is C_Q = eQV_zz/h, where V_zz is the largest principal value in size of the electric field gradient at the nucleus, with the atoms at rest and no spin. η is that tensor's asymmetry, from 0 to 1, and near 1 the sign of C_Q means little. Q is 2.85783 for ²H, −25.58 for ¹⁷O, 772 for ¹¹⁵In, 107 for ⁷¹Ga and 122 for ⁶⁷Zn, in mb (Pyykkö, Mol. Phys. 116, 1328, 2018), the last good to 8%. The cores are frozen, so their polarisation is left out. The atoms described are any H, any hydroxyl's O, the nearest metal to any H on metal and, where electrons are trapped, the nearby metal or pair of metals whose spheres gain most s electrons in r²SCAN. Beside an H, those must also match the metals that hold the electrons in our DFT code. If that leaves no O or no metal, the most changed one is added, which is that within 4 Å whose 1s level the defect moves most, up or down. In, Ga and Zn count as bonded to O within 2.65, 2.35 and 2.5 Å, and to H within 2.45, 2.2 and 2.25, and H to O within 1.3.", "film's_making": "The film is modelled by 7 cubic, periodic and stoichiometric cells of 150 atoms, with no surface and no hydrogen of their own. A learned potential cooled each from a melt, at 30 K/ps from 1,900 to 700 K, at no pressure. Most compositions were cooled more slowly, but those like this one then tend to crystallise. 1 more of this film's cells was dropped for beginning to crystallise. r²SCAN relaxed the cells to zero pressure, though a cube keeps a shear stress of about 1 GPa, and aged them: it put a vacancy (neutral, and +2) or a proton at each O, or a hydride beside each metal atom, relaxed, undid that and relaxed again, and kept any form that was over 0.04 eV lower with no O–O or metal–metal bond. A wider search can still find lower ones. A sputtered or ALD film isn't made so, and its structure may differ.", "known_errors": "Against PySCF's r²SCAN with all electrons in 11 small molecules, the gradients at In, Ga and Zn were on average 10 to 12% too small with the usual potentials, and 2 to 4% with semicore ones, which free the next s and p shells. With either they were about 4% too small at O, and 3% too large at H. In four cells of amorphous InGaZnO₄, semicore potentials raised In's by 10%, Ga's by 9% and Zn's by 4%. No value here is corrected for that. In five defects' cells with the usual potentials, a cutoff of 600 eV or four k-points moved an element's in r²SCAN by under 1% on average. No larger cell was tried, and no second code has repeated a film.", "lab_check": "Against seven measured couplings of Zn, Ga and O in crystalline oxides and hydroxides, r²SCAN's median miss was 20%, which misses our bar of 15%, LAK's 20% and HSE06's 18%. r²SCAN's were 20 to 26% too small at three Ga, 43% at the one Zn, and up to 17% too large at three O. With semicore potentials, which we tried afterwards, its median miss was 18%. We found none at In or H, or in a film.", "series": "Quadrupole couplings: added H atoms in amorphous Ga–Zn oxide (Ga:Zn = 1:5)", "cell": {"name": "cell 1, site 107", "atoms_with_no_defect": "Ga12 Zn60 O78", "side_Å": 12.43, "film's_density_g/cm³": 5.27}, "charge": "−1", "hydrogen_is": "H on metal", "atoms_within_4_Å_of_the_defect_or_described_below,_by_their_numbers_in_this_cell,_xyz_in_Å": "H 150: 0.00 0.00 0.00; Zn 50: 0.12 1.34 -0.92; Zn 18: -1.25 -1.03 0.65; Zn 46: 1.68 -0.59 1.34; O 108: 0.74 0.63 2.46; O 100: -2.08 -1.39 -1.08; O 105: 1.68 -2.19 -0.01; Zn 40: -0.95 1.45 2.18; O 107: -1.99 2.20 0.55; O 149: -2.30 -0.09 2.06; O 148: 1.72 1.49 -2.14; O 88: 0.21 -1.10 -2.94; O 115: -1.40 1.49 -2.43; O 129: 0.62 3.12 -0.30; Zn 24: -1.65 -0.47 -2.74; O 111: -1.01 -2.72 1.46; O 90: 3.43 0.04 0.31; Zn 12: 0.38 -3.59 0.47; Zn 61: 2.04 -2.38 -1.88; Ga 11: 1.48 0.15 -3.38; Zn 68: 3.47 0.61 -1.50; Zn 49: -2.60 2.50 -1.31; Zn 26: -3.56 1.16 1.23", "about_this_form": ["This form came from a search for H on metal, which usually isn't the lowest at this charge: in r²SCAN a hydroxyl beside a metal–metal bond is often lower.", "The film doesn't go back once this defect is undone, so its changes include a lasting rearrangement."], "nuclei": [{"nucleus": "²H of atom 150", "is": "an H on metal", "neighbours_(and_how_many_O_each_metal_has)": "Zn at 1.62 Å (3 O), Zn at 1.75 Å (3 O), Zn at 2.23 Å (4 O); nearest O at 2.64 and 2.73 Å", "C_Q_MHz": {"r²SCAN": 0.072, "LAK": 0.074, "HSE06": 0.075}, "η": {"r²SCAN": 0.32, "LAK": 0.32, "HSE06": 0.33}}, {"nucleus": "¹⁷O of atom 108", "is": "the most changed O within 4 Å", "neighbours_(and_how_many_O_each_metal_has)": "Zn at 1.90 Å (4 O), Zn at 1.91 Å (4 O), Zn at 1.93 Å (4 O)", "from_the_defect_Å": 2.64, "in_the_perfect_film": "Zn at 1.93 Å (4 O), Zn at 1.96 Å (4 O), Zn at 1.99 Å (4 O), Zn at 2.02 Å (4 O)", "moved_from_there_Å": 1.72, "in_the_perfect_film_in_r²SCAN": {"C_Q_MHz": 1.67, "η": 0.3}, "C_Q_MHz": {"r²SCAN": 4.72, "LAK": 4.33, "HSE06": 4.92}, "η": {"r²SCAN": 0.52, "LAK": 0.56, "HSE06": 0.49}}, {"nucleus": "⁶⁷Zn of atom 50", "is": "the nearest metal to an H on metal", "neighbours": "O at 1.96, 2.02 and 2.15 Å; H at 1.62 Å; nearest metal Zn at 2.81 Å", "from_the_defect_Å": 1.62, "in_the_perfect_film": "O at 1.96, 1.97, 2.01 and 2.17 Å; nearest metal Zn at 2.79 Å", "moved_from_there_Å": 0.13, "in_the_perfect_film_in_r²SCAN": {"C_Q_MHz": -14.7, "η": 0.98}, "C_Q_MHz": {"r²SCAN": -20.1, "LAK": -20.7, "HSE06": -21.1}, "η": {"r²SCAN": 0.68, "LAK": 0.66, "HSE06": 0.65}}], "other_atoms_within_4_Å": {"columns": "the atom (and its neighbours), its distance from the defect in Å, C_Q in MHz in the perfect film in r²SCAN, the same here in r²SCAN, LAK and HSE06, and η here in r²SCAN", "rows": ["Zn 18 (3 O and 1 H, was 4 O) 1.75 17.7 21.8 21.8 22.2 0.46", "Zn 46 (4 O and 1 H, was 4 O) 2.23 -21.4 -25.0 -25.4 -26.2 0.56", "O 100 (Zn4) 2.73 -2.06 -1.93 -1.80 -2.00 0.17", "O 105 (Zn4) 2.76 2.99 3.06 2.86 3.15 0.56", "Zn 40 (4 O) 2.78 -24.7 21.0 21.5 21.8 0.90", "O 107 (Zn4) 3.02 3.87 3.95 3.68 4.09 0.33", "O 149 (Zn4) 3.09 2.31 2.60 2.48 2.63 0.91", "O 148 (GaZn3) 3.12 1.48 1.33 1.22 1.46 0.77", "O 88 (GaZn3) 3.14 2.47 2.83 2.62 2.98 0.09", "O 115 (GaZn3) 3.17 3.05 3.05 2.85 3.17 0.46", "O 129 (Zn4) 3.20 1.85 1.46 1.32 1.53 0.87", "Zn 24 (4 O) 3.24 -10.4 -10.2 -10.4 -10.8 0.67", "O 111 (Zn3) 3.25 -2.37 2.93 2.67 3.10 0.52", "O 90 (Zn4) 3.44 1.56 1.77 1.59 1.87 0.62", "Zn 12 (4 O) 3.64 12.8 -13.1 -13.2 -13.5 0.42", "Zn 61 (5 O) 3.66 -18.2 -18.5 -18.9 -19.4 0.81", "Ga 11 (4 O) 3.69 17.9 17.7 17.7 18.4 0.44", "Zn 68 (4 O) 3.83 18.4 17.8 18.3 18.1 0.91", "Zn 49 (4 O) 3.84 32.7 30.1 30.6 30.6 0.60", "Zn 26 (4 O) 3.94 11.1 13.6 13.8 13.8 0.55"]}, "run_times": ["r²SCAN ground state, with core levels and field gradients, in VASP, 2 runs (150 to 151 atoms): 283 to 291 s each on 16 vCPUs (AMD EPYC, Intel Xeon).", "LAK ground state, with core levels and field gradients, in VASP (151 atoms): 539 s on 16 vCPUs (Intel Xeon).", "HSE06 ground state, with core levels and field gradients, in VASP (151 atoms): 2,472 s on 16 vCPUs (Intel Xeon)."]}